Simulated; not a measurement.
{"formula": "Rb2NpCl4F2", "space_group": "C2/m", "property": "electric field gradients and quadrupole couplings", "method": {"name": "r²SCAN+U (U = 1 eV on Np)", "program": "dft", "known_error": "In our tests on 74 crystals, none a known magnet or with a U, 83 quadrupole couplings lay typically 10% from the measured ones, but small ones can be far off, and in four salts with nearly degenerate d orbitals Fe's Mössbauer splittings were mostly 1.6 to 3 times too large."}, "notes": ["The gradients are for atoms at rest. Vzz is the tensor's principal value of largest size. A coupling is the size of eQVzz/h, for the isotope's tabulated quadrupole moment Q (Stone, IAEA, INDC(NDS)-0833, 2021).", "Spin–orbit coupling is left out, which can move the gradients at and beside Np. In our tests it moved some heavy elements' by next to nothing, and Bi's in Bi₂Se₃ by over half.", "The gradients are those of the magnetic state, whose order, uneven filling of the orbitals or slight distortion can give a site a gradient or an asymmetry that the structure's symmetry forbids. Where it makes a site's atoms differ, the largest is given. An NQR line leaves out the hyperfine field of that order, which would split it.", "The remaining notes are on the crystal's structure and ground state.", "The ground state's moments on neptunium are the spins alone, without the orbital moments that spin–orbit coupling brings. The real moments on neptunium, and their order, may be quite different, or they may vanish.", "With spin–orbit coupling a gap in r²SCAN+U is usually too narrow, so it needn't be nearer the real one than the gap without.", "r²SCAN+U can choose the wrong magnetic order, or give one to a crystal that really has none."], "caution": "Some of these results are doubtful; see the notes after them.", "values": {"sites": {"Rb": {"Vzz_1e21_V_per_m2": 2.25, "asymmetry": 0.87, "isotope": "87Rb", "quadrupole_coupling_size_MHz": 7.26, "highest_NQR_line_MHz": 4.06}, "Np": {"Vzz_1e21_V_per_m2": null}, "Cl": {"Vzz_1e21_V_per_m2": 4.82, "asymmetry": 0.58, "Vzz_axis": "towards a neighbouring Np", "isotope": "35Cl", "quadrupole_coupling_size_MHz": 9.53, "highest_NQR_line_MHz": 5.03}, "F": {"Vzz_1e21_V_per_m2": 3.66, "asymmetry": 0.33}}}, "structure": {"cell": {"a": 11.637, "b": 7.573, "c": 5.665, "beta": 100.24}, "sites": [["Rb", "4i", 0.3336, 0, 0.6785], ["Np", "2a", 0, 0, 0], ["Cl", "8j", 0.1038, 0.2552, 0.7942], ["F", "4i", 0.1421, 0, 0.2855]], "relaxed_in": "r²SCAN+U (U = 1 eV on Np)", "starting_structure": "a calculated one from the Alexandria database"}, "ground_state": {"method": "r²SCAN+U", "program": "dft", "energy_above_hull_meV_per_atom": 13, "magnetic_order": "ferromagnetic", "kind_of_order_is_decided_in_this_method": false}, "notes_on_the_results": {"notes": ["In 10²¹ V/m², Vzz comes out as −39.5 (asymmetry 0.25) at Np. That isn't given as a value, since the f shell may be partly filled, and this calculation can't be relied on for which of its orbitals are filled.", "By Löwdin's projections, Cl's p orbital along the axis of Vzz holds 1.76 electrons, and the two across it 1.88 each on average. These counts move charge from anions to cations, so they compare only between sites with like neighbours, and to about 0.03 electron. In our tests an imbalance of under 0.2 electron followed the gradient poorly.", "Where the asymmetry is near 1, Vzz's sign and axis say little.", "The remaining notes are on the crystal's structure and ground state.", "The magnetic order is undecided, since the lowest states are too close to rank with confidence.", "The gap depends on the order: in r²SCAN+U and on the same k-points, another state, with opposed spins and no net moment, has a gap that is 0.12 eV wider.", "The electrons with a U may settle in several states, and this is the lowest that a search found in this cell."]}, "run_times": {"this_property": ["r²SCAN+U single point with electric field gradients (9 atoms, 240 k-points, spin-polarised): 28 s on 16 vCPUs (AMD EPYC).", "r²SCAN+U single point (9 atoms, 240 k-points, spin-polarised): 44 s on 16 vCPUs (Intel Xeon).", "Together these used 19 vCPU-minutes."]}}